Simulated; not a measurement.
{"step": "CH3CHCH* → CH3CCH* + H*", "face": "Ni(111)", "about": "Part of a network of reactions for the thermal atomic layer deposition of Ni on itself. The slab was cut from the crystal at rev-vdW-DF2's lattice (a = 3.497 Å), and is 6.1 Å thick, with its lowest 50% of atoms held. It's a magnet in rev-vdW-DF2, with up to 0.7 μB on an atom, and the learned potentials that proposed its structures take no spin. In rev-vdW-DF2's tests of this slab with Cl, CO and an adatom, a finer k-mesh than the energies' moved an energy of adsorption by up to 0.01 eV (0.8%), a wider cell (where the site was the same) by 0.007 eV (0.4%), and more held layers by 0.01 eV (0.6%), where the percentages are of those energies' mean size. r²SCAN+rVV10 makes the clean slab a stronger magnet than rev-vdW-DF2 does (0.81 μB an atom against 0.65), and can stand apart on it: counted from CH₄ and H₂, it puts a C atom 0.48 eV higher, against at most 0.13 on the pure metals without spin.", "method": "Plane-wave PAW DFT in our DFT code. rev-vdW-DF2 made the structures and vibrations, from starts that learned potentials proposed, and r²SCAN+rVV10, optB88-vdW and RPBE are single points on those structures. optB88-vdW is close kin to rev-vdW-DF2, so their agreement shows little, and RPBE has no dispersion, so it binds large fragments too weakly. A star marks what is adsorbed. Each fragment is alone in its cell on a clean face, where a film that grows is crowded and rough. Energies are electronic, with no zero-point energy unless they say so. The slab is Ni64, with its lowest 32 atoms held, in a cell of 0.85 nm² by 22.5 Å, with a dipole correction. Its k-mesh is 2×2 shifted for structures and 3×3 shifted for energies, which are extrapolated from a Gaussian smearing of 0.2 eV. Each energy had a search for lower electronic states. rev-vdW-DF2's also tested for a magnet, and the other methods have spin only where it found one. Wavenumbers are with the slab held still, so by the reduced mass the stretch of a bond to one of its atoms is too low, by up to about half where that atom is much the lighter. Reactants and products are each at their lowest found, and apart, from runs that aren't among those timed here. Atoms count as bonded within 1.22 times the sum of their covalent radii plus 0.1 Å, and hollows of different stacking aren't told apart.", "search": "The learned potential PET-MAD began 18 scans and 40 guesses with the bonds half made, and refined the lowest, which it also tried at 24 other places. Another learned potential climbed from 32 copies of the lowest tops. DFT tried 2 of the lowest paths, and a lower one may exist. Moves between sites and conformers are taken to be faster than the step. One calculator jumped between all these structures, which is the likely cause of any warning on its trajectory's energy.", "known_errors": ["Against 15 barriers of small molecules on Ru, Rh, Ir and NiAl, derived from measurements (three are those of functionals that match molecular beams, one of them RPBE), the mean absolute error was 0.41 eV (46% of the mean size) in rev-vdW-DF2, 0.50 (55%) in r²SCAN+rVV10, 0.35 (39%) in optB88-vdW and 0.16 (18%) in RPBE. On average rev-vdW-DF2 put the 7 from the gas 0.56 eV (77%) too low, the 5 splittings on the surface 0.29 eV (31%) too low and the 3 recombinations 0.28 eV (22%) too high. In rev-vdW-DF2, 29 differences between them of over 0.2 eV (0.87 on average) were 58% off, and 86% had the right sign. So rev-vdW-DF2 missed our pass mark (0.2 eV and 25%, with differences under 50% off and 85% right in sign). RPBE met it. Trends between faces are barely tested. No measured case had a halogen, a precursor or a large ligand, or was on Mo or a silicide.", "A random 162 steps were searched again on PET-MAD alone, about three times as hard and from another seed. In rev-vdW-DF2 its top was over 0.1 eV lower (about 14% of a typical barrier) in 24, and that much higher in 11. Only 10 of the lower ones were converged saddles that lead to the products, and those were at most 0.5 eV lower.", "As a test of the program alone, VASP made r²SCAN+rVV10 single points on the same structures for 1099 steps of smaller fragments without spin. Its barriers differed from our DFT code's by a mean 0.004 eV (0.6% of their mean size), and by at most 0.03."], "outcome": "The top is a saddle that was converged on DFT's forces, with a negative curvature along its mode. DFT relaxations from its two sides gave the structures before and after it. Those could stop at 0.05 eV/Å, so either may be a shelf and no true minimum.", "top_above_the_reactants_eV": {"rev-vdW-DF2": 0.28, "r²SCAN+rVV10": 0.3, "optB88-vdW": 0.37, "RPBE": 0.4, "range": "0.12 eV, 36% of their mean size (0.09 eV without RPBE)"}, "reaction_energy_eV": {"rev-vdW-DF2": -0.64, "r²SCAN+rVV10": -0.6, "optB88-vdW": -0.54, "RPBE": -0.46, "range": "0.18 eV, 32% of their mean size (0.10 eV without RPBE)", "signs": "agree"}, "rates": {"about": "By transition-state theory, at kT/h over the highest in free energy of the top and the two sides, with no tunnelling, diffusion or count of equivalent paths. Where two fragments meet, a constant is per site, and is to be multiplied by both coverages. The adsorbate's atoms vibrate harmonically on a rigid slab, with imaginary modes and those under 50 cm⁻¹ raised to that, which understates the entropy of what is loosely bound.", "°C": [200, 300, 400], "forward": {"rev-vdW-DF2_zero_point_change_to_the_top_eV": -0.1, "rev-vdW-DF2_prefactor_over_the_top_at_300_°C_per_s": "3.2e+12", "log10_rate_constant_per_s": {"rev-vdW-DF2": [10.5, 10.9, 11.2], "r²SCAN+rVV10": [10.3, 10.7, 11.0], "optB88-vdW": [9.6, 10.1, 10.5], "RPBE": [9.3, 9.9, 10.3], "range": [1.2, 1.0, 0.9], "range_without_RPBE": [0.9, 0.8, 0.7]}}, "backward": {"rev-vdW-DF2_zero_point_change_to_the_top_eV": 0.01, "rev-vdW-DF2_prefactor_over_the_top_at_300_°C_per_s": "3.8e+12", "log10_rate_constant_per_s": {"rev-vdW-DF2": [2.7, 4.4, 5.6], "r²SCAN+rVV10": [2.8, 4.6, 5.8], "optB88-vdW": [2.7, 4.4, 5.7], "RPBE": [3.3, 4.9, 6.1], "range": [0.6, 0.5, 0.5], "range_without_RPBE": [0.1, 0.2, 0.2]}}}, "in_rev-vdW-DF2": {"apart": {"CH3CHCH*": "C to 3 Ni; H to 1 Ni; C to 1 Ni", "CH3CCH*": "C to 3 Ni (×2)", "H*": "H to 3 Ni"}, "along_the_path": {"before": {"eV_against_the_top_on_the_structures_mesh": -0.27, "parting_C3–H4_Å": 1.1, "bonded": "C to 3 Ni; H to 1 Ni; C to 1 Ni"}, "top": {"eV_against_the_top_on_the_structures_mesh": 0.0, "parting_C3–H4_Å": 1.28, "bonded": "C to 3 Ni (×2); H to 1 Ni"}, "after": {"eV_against_the_top_on_the_structures_mesh": -0.43, "parting_C3–H4_Å": 2.1, "bonded": "C to 3 Ni (×2); H to 3 Ni"}}, "at_the_top": {"bonds_to_the_slab_Å": {"C1–Ni(s)": [1.97, 1.97, 1.99], "C3–Ni(s)": [2.04, 2.08, 2.32], "H4–Ni(s)": [1.66]}, "own_bonds_Å": {"C1–H2": 1.11, "C1–C3": 1.43, "C3–H4": 1.28, "C3–C5": 1.52, "C5–H6": 1.1, "C5–H7": 1.1, "C5–H8": 1.1}, "bader_charge_e": -0.49, "bader_charges_e": {"C1": -0.4, "H2": 0.07, "C3": -0.23, "H4": -0.02, "C5": 0.04, "H6": 0.02, "H7": 0.02, "H8": 0.02}, "work_function_eV": {"clean": 5.33, "with_it": 4.57}, "d_band_centre_of_the_bonded_atoms_when_clean_eV": -1.46, "moment_of_the_cell_μB": {"clean": 41.45, "with_it": 40.05}, "largest_move_of_a_slab_atom_Å": 0.14, "wavenumbers_cm-1": "126i 125 138 194 268 343 370 520 718 802 875 956 998 1034 1078 1248 1343 1415 1421 1435 2918 2931 2998 3027", "structure_Å": "C1 0.00 0.00 1.38; H2 0.64 0.25 2.25; C3 -1.13 -0.85 1.61; H4 -2.23 -0.28 1.29; C5 -1.36 -1.50 2.96; H6 -0.43 -1.98 3.30; H7 -1.66 -0.75 3.70; H8 -2.15 -2.26 2.91; Ni(s) -1.21 0.88 0.07; Ni(s) 0.06 -1.47 0.07; Ni(s) 1.25 0.76 0.06; Ni(s) -2.42 -1.39 0.07"}}, "run_times": ["a search for a fragment's poses with the learned potential PET-MAD (72 atoms): 667 s on 16 vCPUs (Intel Xeon).", "a search for a step's saddles with the learned potential PET-MAD (72 atoms): 1,628 s on 16 vCPUs (Intel Xeon).", "rev-vdW-DF2 search for a saddle and its ends in our DFT code, with the learned potential PET-MAD choosing the steps (72 atoms): 1,056 s on 16 vCPUs (Intel Xeon).", "rev-vdW-DF2 relaxation of a slab in our DFT code (64 atoms): 78 s on 16 vCPUs (AMD EPYC).", "rev-vdW-DF2 single point on a slab in our DFT code, with a search for lower electronic states, 3 runs (64 to 72 atoms): 145 to 168 s each on 16 vCPUs (AMD EPYC, Intel Xeon).", "r²SCAN+rVV10 single point on a slab in our DFT code, with a search for lower electronic states, 2 runs (64 to 72 atoms): 550 to 573 s each on 16 vCPUs (Intel Xeon).", "optB88-vdW single point on a slab in our DFT code, with a search for lower electronic states, 2 runs (64 to 72 atoms): 158 to 172 s each on 16 vCPUs (AMD EPYC).", "RPBE single point on a slab in our DFT code, with a search for lower electronic states, 2 runs (64 to 72 atoms): 177 to 316 s each on 16 vCPUs (Intel Xeon).", "searches for saddles and their ends with a learned potential, and not DFT (72 atoms): 24 s on one shared H100.", "rev-vdW-DF2 force constants of an adsorbate by finite differences in our DFT code, 2 runs (72 atoms): 1,145 to 1,442 s each on 16 vCPUs (Intel Xeon)."]}